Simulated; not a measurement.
{"material": "amorphous B₆₇Ca₃₃ oxide", "nominal_atomic_percent": {"B": 28.69, "Ca": 14.13, "O": 57.17}, "how_its_cells_were_made": "The learned potential PET-MAD-S 1.6 cooled 6 melts of about 99 atoms (starting temperature 2500 to 2900 K) at 68 to 80 K/ps, with its pressure corrected to DFT's, to 45% of their starting temperature, and then to 300 K in a few ps. VASP, in r²SCAN+rVV10 without spin, then relaxed each glass's atoms and volume at 0 K. Springs kept the hot anions from pairing. So fast a quench leaves more disorder than a real glass has, and the composition may really crystallise or unmix.", "cell": "Number 3 of 6. One cell's values scatter about the glass's.", "atoms_in_the_cell": {"B": 28, "Ca": 14, "O": 56}, "structure": {"method": "A learned potential's quench, last relaxed in r²SCAN+rVV10 by our DFT code.", "cubic_cell_side_angstrom": 10.36, "positions_angstrom": {"B": [[4.01, 0.15, 8.77], [0.86, 4.15, 1.43], [9.46, 2.4, 5.29], [3.17, 5.17, 4.97], [5.38, 8.0, 4.19], [7.85, 0.26, 9.1], [9.53, 3.03, 2.9], [3.91, 0.18, 0.86], [2.19, 10.28, 4.08], [5.77, 3.24, 6.08], [1.41, 4.91, 5.87], [4.36, 7.42, 1.83], [4.68, 4.21, 3.06], [2.0, 1.91, 0.57], [9.02, 1.84, 7.78], [8.89, 4.5, 1.04], [0.94, 1.71, 8.81], [0.88, 7.46, 8.01], [5.84, 1.73, 9.27], [8.19, 10.02, 3.66], [2.62, 5.99, 0.98], [10.32, 0.78, 3.68], [7.17, 7.75, 7.72], [7.54, 7.27, 5.23], [9.19, 7.01, 1.19], [7.69, 3.38, 9.51], [8.97, 6.99, 9.16], [4.71, 5.22, 7.0]], "Ca": [[5.46, 0.82, 3.7], [4.07, 7.57, 9.16], [7.44, 4.97, 3.55], [1.4, 4.78, 8.98], [9.87, 10.15, 1.28], [6.09, 10.13, 6.59], [1.11, 7.19, 3.21], [6.69, 9.04, 0.65], [9.55, 9.83, 6.21], [3.32, 2.01, 6.64], [2.91, 8.12, 6.13], [8.59, 4.84, 6.65], [5.55, 5.1, 0.06], [2.43, 2.66, 3.37]], "O": [[10.29, 1.2, 8.03], [3.06, 1.24, 1.12], [4.97, 8.87, 5.12], [3.61, 4.94, 3.66], [8.11, 6.77, 8.1], [5.24, 7.33, 0.81], [10.04, 7.91, 1.64], [1.52, 5.46, 1.59], [8.92, 2.54, 6.53], [9.61, 9.84, 3.8], [1.87, 2.57, 8.38], [5.58, 1.9, 5.9], [1.93, 3.2, 0.96], [8.5, 3.53, 2.03], [7.65, 9.86, 2.44], [6.62, 0.68, 9.68], [3.26, 5.5, 10.27], [8.65, 9.89, 9.82], [3.75, 9.87, 9.96], [10.32, 6.84, 8.96], [1.04, 1.25, 10.16], [4.79, 3.81, 6.96], [6.67, 4.1, 5.58], [8.87, 5.81, 1.78], [10.18, 4.26, 0.44], [8.57, 6.45, 5.1], [2.98, 7.22, 1.57], [4.58, 1.46, 8.83], [5.15, 5.9, 8.06], [8.43, 7.24, 0.01], [1.86, 6.0, 5.08], [4.67, 2.87, 3.24], [3.1, 0.77, 4.64], [1.98, 8.98, 4.34], [8.7, 2.84, 8.82], [0.44, 3.72, 2.73], [9.11, 3.3, 4.34], [6.59, 7.29, 4.23], [7.31, 8.1, 6.36], [4.87, 10.19, 1.68], [9.62, 1.59, 2.73], [1.3, 0.55, 3.15], [2.15, 6.99, 8.13], [3.79, 9.95, 7.59], [6.38, 8.49, 8.49], [2.42, 3.95, 5.57], [6.33, 3.0, 9.34], [7.84, 4.47, 10.31], [0.47, 4.85, 6.79], [4.08, 5.82, 5.91], [7.53, 0.01, 4.8], [4.58, 7.75, 3.12], [0.01, 1.38, 5.04], [5.55, 4.88, 2.28], [8.02, 0.7, 7.78], [0.52, 8.38, 7.12]]}}, "density": {"method": "The volume that VASP's r²SCAN+rVV10 gave after the learned potential's quench.", "known_error": "It was 4% from the measured density (root mean square) in 45 oxide glasses and dense films.", "g_per_cm3": 2.63}, "thermal_conductivity": {"method": "Calculated by the harmonic theory of Allen and Feldman, in r²SCAN+rVV10 without spin, by our plane-wave PAW DFT code. That relaxed the cell's atoms again at its volume, to 0.003 eV/Å, and found its force constants by perturbation theory, at 500 eV and Γ. They were interpolated to 4×4×4 wavevectors, with the long-ranged forces of the Born charges. A mode's diffusivity sums its couplings to the others by the heat flux, and we gave that sum's delta function a Gaussian's standard deviation of 1.7 meV, which is four spacings of the lower half of the modes. The modes have Bose–Einstein statistics, and the structure is frozen at every temperature. Anharmonicity, the long free paths of sound waves, any electrons' heat and a film's interfaces are left out.", "known_error": "It usually reads low, and it failed its check on films. For about 55 bulk oxide glasses at room temperature, it gave a median 0.8 of the measured value, and 0.65 to 1.1 for eight in ten. About a quarter of those were measured as diffusivities, which we multiplied by our own heat capacities. For 19 oxide and nitride films the median was 0.8 too, but that range was 0.5 to 1.6, and it predicted the changes between one laboratory's films no better than assuming none. In–Zn and In–Ga–Zn oxides read 0.45 to 0.75, and no oxide of Hf or Zr could be checked. Other temperatures are nearly unchecked, and the cold values can be much lower still, as Si₃N₄'s was at 100 K.", "at_300_k_w_per_m_k": 0.769, "along_x_y_and_z_at_300_k_w_per_m_k": [0.768, 0.713, 0.827], "by_temperature_w_per_m_k": {"100 K": 0.428, "150 K": 0.566, "200 K": 0.654, "250 K": 0.719, "300 K": 0.769, "400 K": 0.843, "500 K": 0.894, "600 K": 0.93}}, "dielectric_response": {"method": "Perturbation theory in r²SCAN+rVV10 by our DFT code, on a shifted 2×2×2 mesh, with the ions' part from the harmonic modes at Γ. One soft mode can dominate that part in a cell.", "known_error": "These weren't themselves checked against measurements. In 356 oxide cells both constants were a median 2% above those of a method in VASP, whose static constant erred by about 25% against measured oxides. That one was 1.6 to 1.8 times too high for five of nine films with much La or Zr, and only 0.4 to 0.6 of the four highest measured constants, those of Nb₂O₅, SrTa₂O₆, LaLuO₃ and a bismuth borate.", "electronic_dielectric_constant": 2.67, "static_dielectric_constant": 7.35, "mean_born_charges_e": {"B": 2.2, "Ca": 2.41, "O": -1.7}}, "run_times": ["r²SCAN+rVV10 relaxation, perturbation theory with a field and Allen–Feldman sums in our DFT code (98 atoms): 316 s on 16 vCPUs (AMD EPYC)."]}